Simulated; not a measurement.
{"formula": "YCo", "space_group": "Pnma", "property": "electric field gradients and quadrupole couplings", "method": {"name": "r²SCAN", "program": "dft", "known_error": "In our tests on 74 crystals, none a known magnet or with a U, 83 quadrupole couplings lay typically 10% from the measured ones, but small ones can be far off, and in four salts with nearly degenerate d orbitals Fe's Mössbauer splittings were mostly 1.6 to 3 times too large."}, "notes": ["The gradients are for atoms at rest. Vzz is the tensor's principal value of largest size. A coupling is the size of eQVzz/h, for the isotope's tabulated quadrupole moment Q (Stone, IAEA, INDC(NDS)-0833, 2021).", "The remaining notes are on the crystal's structure and ground state.", "r²SCAN puts the magnetic metals Cr, Fe and Co too low in energy beside many of their compounds, so one that has been made can seem unstable, most of all where that element is among its competing phases.", "r²SCAN can give a metal moments that are too large, or that the real one lacks, and can choose the wrong order."], "caution": "Some of these results are doubtful; see the notes after them.", "structure": {"cell": {"a": 7.655, "b": 3.9, "c": 5.627}, "sites": [["Y", "4c", 0.1791, 0.25, 0.1213], ["Co", "4c", 0.0246, 0.25, 0.5894]], "relaxed_in": "r²SCAN", "starting_structure": "a calculated one from the Alexandria database"}, "values": {"sites": {"Y": {"Vzz_1e21_V_per_m2": -7.66, "asymmetry": 0.34}, "Co": {"Vzz_1e21_V_per_m2": -3.84, "asymmetry": 0.17, "isotope": "59Co", "quadrupole_coupling_size_MHz": 39.0, "highest_NQR_line_MHz": 8.34}}}, "ground_state": {"method": "r²SCAN", "program": "dft", "energy_above_hull_meV_per_atom": 24, "magnetic_order": "antiferromagnetic"}, "notes_on_the_results": {"notes": ["By Löwdin's projections, Co's d orbitals hold 7.87 electrons, and dxy + dx²−y² − (dxz + dyz)/2 − dz² is −0.13, with z along the axis of Vzz. These counts move charge from anions to cations, so they compare only between sites with like neighbours, and to about 0.03 electron. A positive imbalance makes Vzz more positive, but uneven p orbitals, which aren't counted, often outweigh it.", "At Y, a coarser mesh of k-points may change the gradient by up to a quarter, or by 0.04 × 10²¹ V/m² where it is small.", "The gradients are those of the magnetic state, whose order, uneven filling of the orbitals or slight distortion can give a site a gradient or an asymmetry that the structure's symmetry forbids. Where it makes a site's atoms differ, the largest is given. Vzz runs from −3.84 to −3.13 at Co and from −7.66 to −4.50 at Y. An NQR line leaves out the hyperfine field of that order, which would split it.", "The remaining notes are on the crystal's structure and ground state.", "The crystal lies 24 meV per atom above another structure of this formula, one from the Materials Project in space group R-3m.", "Another structure of this formula, one from the Materials Project in space group Cmcm, lies 7 meV per atom below the crystal.", "In its magnetic order, a distortion strains the crystal by up to 0.8% and shifts atoms by up to 0.02 Å, which is averaged out in the structure that is given."]}, "run_times": {"this_property": ["r²SCAN single point with electric field gradients, 2 runs (16 atoms, spin-polarised): 1.7 min (294 k-points) and 1.9 min (528 k-points) on 16 vCPUs.", "r²SCAN single point (16 atoms, 294 k-points, spin-polarised): 92 s on 16 vCPUs (Intel Xeon).", "Together these used 81 vCPU-minutes."]}}